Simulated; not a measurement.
{"formula": "Ra2LaTaO6", "space_group": "C2/m", "property": "electric field gradients and quadrupole couplings", "method": {"name": "r²SCAN", "program": "dft", "known_error": "In our tests on 74 crystals, 83 quadrupole couplings of various elements lay typically 10% from the measured ones, and within 25% four times in five, though small ones can be far off."}, "notes": ["The gradients are for atoms at rest. Vzz is the tensor's principal value of largest size. A coupling is the size of eQVzz/h, for the isotope's tabulated quadrupole moment Q (Stone, IAEA, INDC(NDS)-0833, 2021). A site's number counts its element's sites in the structure's order.", "Spin–orbit coupling is left out, which can move the gradients at and beside Ta. In our tests it moved some heavy elements' by next to nothing, and Bi's in Bi₂Se₃ by over half.", "We haven't compared a gradient at Ra with measurement, so the known error doesn't cover it.", "The remaining notes are on the crystal's structure and ground state.", "Nearly all the compounds of Ra from which the hull is built are copies of like elements' compounds, so a missing competing phase is likelier than usual.", "In a wide-gap oxide of Ti, V, Nb, Ta, Mo or W, the gap in r²SCAN is typically 0 to 15% below the measured edge of absorption, by our tests."], "caution": "Some of these results are doubtful; see the notes after them.", "values": {"sites": {"Ra": {"Vzz_1e21_V_per_m2": -4.87, "asymmetry": 0.74}, "La": {"Vzz_1e21_V_per_m2": -1.65, "asymmetry": 0.95, "Vzz_axis": "at 46° to its shortest bond (to O)", "isotope": "139La", "quadrupole_coupling_size_MHz": 8.22, "highest_NQR_line_MHz": 1.59}, "Ta": {"Vzz_1e21_V_per_m2": 0.61, "asymmetry": 0.81, "isotope": "181Ta", "quadrupole_coupling_size_MHz": 47.1, "highest_NQR_line_MHz": 9.37}, "O1": {"Vzz_1e21_V_per_m2": -1.11, "asymmetry": 0.43, "isotope": "17O", "quadrupole_coupling_size_MHz": 0.686, "highest_NQR_line_MHz": 0.199}, "O2": {"Vzz_1e21_V_per_m2": -1.15, "asymmetry": 0.1, "isotope": "17O", "quadrupole_coupling_size_MHz": 0.712, "highest_NQR_line_MHz": 0.213}}}, "structure": {"cell": {"a": 10.705, "b": 6.178, "c": 6.212, "beta": 125.33}, "sites": [["Ra", "4i", 0.2493, 0, 0.7479], ["La", "2a", 0, 0, 0], ["Ta", "2d", 0, 0.5, 0.5], ["O", "4i", 0.2725, 0, 0.2321], ["O", "8j", 0.021, 0.271, 0.2943]], "relaxed_in": "r²SCAN", "starting_structure": "a guess, made by putting other elements into another crystal's structure, with its cell estimated from like compounds, by learned potentials and a fit to DFT's volumes"}, "ground_state": {"method": "r²SCAN", "program": "dft", "energy_above_hull_meV_per_atom": 0, "magnetic_order": "none"}, "notes_on_the_results": {"notes": ["Where the asymmetry is near 1, Vzz's sign and axis say little."]}, "run_times": {"this_property": ["r²SCAN single point with electric field gradients (10 atoms, 6×6×6 k-mesh): 21 s on 4 vCPUs (Intel Xeon)."]}}